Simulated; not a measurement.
{"formula": "Ti8Rh7Al15", "space_group": "Imm2", "property": "plasma frequency and Fermi velocity", "method": {"name": "r²SCAN", "program": "The DFT code and BoltzTraP2 26.3.1", "known_error": "In our tests on 28 metals, its plasma frequencies missed the measured ones by 13% in the median and were mostly too high, most of all in the magnets Fe and FeSn, at 1.7 and 2.6 times the measured."}, "notes": ["BoltzTraP2 interpolated the bands from 216 irreducible k-points. The sums over the Fermi surface are at 300 K, without spin–orbit coupling. The plasma frequency is Drude's, unscreened. All electrons are taken to have one mean free path λ, which isn't calculated. Correlations that make electrons heavier are left out."], "structure": {"cell": {"a": 8.579, "b": 8.611, "c": 12.15}, "sites": [["Ti", "2a", 0, 0, 0], ["Ti", "2a", 0, 0, 0.4258], ["Ti", "4c", 0.2435, 0, 0.5972], ["Ti", "8e", 0.214, 0.2126, 0.2219], ["Rh", "2a", 0, 0, 0.7166], ["Rh", "2b", 0, 0.5, 0.2151], ["Rh", "2b", 0, 0.5, 0.7173], ["Rh", "8e", 0.2501, 0.2483, 0.4679], ["Al", "2a", 0, 0, 0.2135], ["Al", "4c", 0.2438, 0, 0.8395], ["Al", "4c", 0.3067, 0, 0.0636], ["Al", "4c", 0.311, 0, 0.3721], ["Al", "4d", 0, 0.2423, 0.8395], ["Al", "4d", 0, 0.2439, 0.596], ["Al", "4d", 0, 0.3028, 0.0649], ["Al", "4d", 0, 0.3116, 0.3727]], "relaxed_in": "r²SCAN", "starting_structure": "a calculated one from the Materials Project"}, "values": {"plasma_frequency_eV": 1.41, "rms_fermi_velocity_1e5_m_per_s": 1.4, "resistivity_times_mean_free_path_1e-16_ohm_m2": 38.4, "lowest_plasma_frequency_eV": 1.34, "highest_plasma_frequency_eV": 1.52, "resistivity_times_mean_free_path_along_best_axis_1e-16_ohm_m2": 33.2, "resistivity_times_mean_free_path_along_worst_axis_1e-16_ohm_m2": 42.1}, "ground_state": {"method": "r²SCAN", "program": "dft", "energy_above_hull_meV_per_atom": 0, "magnetic_order": "none"}, "notes_on_the_results": {"notes": ["The plasma frequency is 1.52 eV along a, 1.37 along b and 1.34 along c, with a root mean square of 1.41. On their own k-mesh, these sums have 0.58 states per eV and atom at the Fermi level.", "The resistivity times λ is 33.2 × 10⁻¹⁶ Ω m² along a, 41.3 along c and 42.1 along b, with a harmonic mean of 38.4."]}, "run_times": {"this_property": ["r²SCAN single point with band energies, 5 runs (30 atoms, 5×5×5 k-mesh): from 20 s (bands at 38 k-points) to 4.1 min (bands at 320 k-points) on 16 vCPUs, summing to 10 min.", "BoltzTraP2, band interpolation and Boltzmann transport, 3 runs (30 atoms, 8 bands): from 2 s (38 irreducible k-points) to 3 s (216 irreducible k-points) on 4 vCPUs (AMD EPYC), summing to 8 s.", "Together these used 2.7 vCPU-hours."]}}